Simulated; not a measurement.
{"formula": "SrAg2Sb2", "space_group": "P4/nmm", "property": "plasma frequency and Fermi velocity", "method": {"name": "r²SCAN+rVV10", "program": "The DFT code and BoltzTraP2 26.3.1", "known_error": "In our tests on 28 metals, its plasma frequencies missed the measured ones by 13% in the median and were mostly too high, most of all in the magnets Fe and FeSn, at 1.7 and 2.6 times the measured."}, "notes": ["BoltzTraP2 interpolated the bands from 528 irreducible k-points. The sums over the Fermi surface are at 300 K, without spin–orbit coupling. The plasma frequency is Drude's, unscreened. All electrons are taken to have one mean free path λ, which isn't calculated. Correlations that make electrons heavier are left out."], "values": {"plasma_frequency_eV": 4.37, "rms_fermi_velocity_1e5_m_per_s": 8.7, "resistivity_times_mean_free_path_1e-16_ohm_m2": 23.5, "lowest_plasma_frequency_eV": 1.54, "highest_plasma_frequency_eV": 5.24, "resistivity_times_mean_free_path_along_best_axis_1e-16_ohm_m2": 16.6, "resistivity_times_mean_free_path_along_worst_axis_1e-16_ohm_m2": 144}, "structure": {"origin_choice": 2, "cell": {"a": 4.648, "c": 11.905}, "sites": [["Sr", "2c", 0.25, 0.25, 0.2374], ["Ag", "2a", 0.75, 0.25, 0], ["Ag", "2c", 0.25, 0.25, 0.6398], ["Sb", "2b", 0.75, 0.25, 0.5], ["Sb", "2c", 0.25, 0.25, 0.8639]], "relaxed_in": "r²SCAN+rVV10", "starting_structure": "a calculated one from the Alexandria database"}, "ground_state": {"method": "r²SCAN+rVV10", "program": "dft", "energy_above_hull_meV_per_atom": 33, "magnetic_order": "none"}, "notes_on_the_results": {"notes": ["The plasma frequency is 5.24 eV in the ab plane and 1.54 along c, with a root mean square of 4.37. On their own k-mesh, these sums have 0.25 states per eV and atom at the Fermi level.", "The resistivity times λ is 16.6 × 10⁻¹⁶ Ω m² in the ab plane and 144 along c, with a harmonic mean of 23.5."]}, "run_times": {"this_property": ["r²SCAN+rVV10 single point with band energies, 7 runs (10 atoms, 196 k-points): from 10 s (bands at 40 k-points) to 28 s (bands at 320 k-points) on 16 vCPUs (AMD EPYC), summing to 2.2 min.", "BoltzTraP2, band interpolation and Boltzmann transport, 4 runs (10 atoms, 6 bands): from 5 s (40 irreducible k-points) to 8 s (528 irreducible k-points) on 4 vCPUs (AMD EPYC), summing to 24 s.", "Together these used 38 vCPU-minutes."]}}